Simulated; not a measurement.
{"formula": "Y5Sb3", "space_group": "P6_3/mcm", "property": "plasma frequency and Fermi velocity", "method": {"name": "r²SCAN+rVV10", "program": "The DFT code and BoltzTraP2 26.3.1", "known_error": "In our tests on 28 metals, its plasma frequencies missed the measured ones by 13% in the median and were mostly too high, most of all in the magnets Fe and FeSn, at 1.7 and 2.6 times the measured."}, "notes": ["BoltzTraP2 interpolated the bands from 1785 irreducible k-points. The sums over the Fermi surface are at 300 K, without spin–orbit coupling. The plasma frequency is Drude's, unscreened. All electrons are taken to have one mean free path λ, which isn't calculated. Correlations that make electrons heavier are left out.", "These are the figures of the magnetic order that is given, and can change much with that order."], "caution": "The crystal's structure or ground state is in some doubt; see the notes after the results.", "values": {"plasma_frequency_eV": 2.48, "rms_fermi_velocity_1e5_m_per_s": 3.21, "resistivity_times_mean_free_path_1e-16_ohm_m2": 28.8, "lowest_plasma_frequency_eV": 2.05, "highest_plasma_frequency_eV": 3.16, "resistivity_times_mean_free_path_along_best_axis_1e-16_ohm_m2": 18.9, "resistivity_times_mean_free_path_along_worst_axis_1e-16_ohm_m2": 38.9, "spin_polarisation_of_current_percent": 26}, "structure": {"cell": {"a": 8.953, "c": 6.298}, "sites": [["Y", "4d", "1/3", "2/3", 0], ["Y", "6g", 0.2485, 0, 0.25], ["Sb", "6g", 0.6125, 0, 0.25]], "relaxed_in": "r²SCAN+rVV10", "starting_structure": "a calculated one from the Materials Project"}, "ground_state": {"method": "r²SCAN+rVV10", "program": "dft", "energy_above_hull_meV_per_atom": 0, "magnetic_order": "ferromagnetic", "kind_of_order_is_decided_in_this_method": false}, "notes_on_the_results": {"notes": ["The plasma frequency is 2.05 eV in the ab plane and 3.16 along c, with a root mean square of 2.48.", "The resistivity times λ is 38.9 × 10⁻¹⁶ Ω m² in the ab plane and 18.9 along c, with a harmonic mean of 28.8.", "The mean plasma frequency is 1.97 eV for the majority spin and 1.50 eV for the minority spin, which add in squares. In these sums the two spins have 0.26 and 0.36 states per eV and atom, with root-mean-square velocities of 3.92 and 2.56 × 10⁵ m/s. With one relaxation time, the current's spin polarisation is 26%, in favour of the majority spin.", "The remaining notes are on the crystal's structure and ground state.", "Learned potentials relaxed some other structures of this formula and put them higher, and DFT didn't calculate them, so one may still be lower.", "The magnetic order is undecided, since the lowest states are too close to rank with confidence. DFT often gives a metal weak moments that the real one lacks, so this one's may not be real."]}, "run_times": {"this_property": ["r²SCAN+rVV10 single point with band energies, 14 runs (16 atoms, 288 k-points, spin-polarised): from 34 s (bands at 30 k-points) to 2.1 min (bands at 595 k-points) on 16 vCPUs, summing to 18 min.", "BoltzTraP2, band interpolation and Boltzmann transport, 6 runs (16 atoms, 15 bands): from 5 s (30 irreducible k-points) to 40 s (1,785 irreducible k-points) on 4 vCPUs (AMD EPYC), summing to 77 s.", "Together these used 4.9 vCPU-hours."]}}